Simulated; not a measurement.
{"formula": "NaMgAs", "space_group": "P4/nmm", "property": "Seebeck coefficient against doping and temperature", "of": {"carriers": "electrons"}, "method": {"name": "Boltzmann equation at a constant relaxation time, on HSE06's bands with spin–orbit coupling, as our own script fitted them to its levels and r²SCAN's", "program": "The DFT code and BoltzTraP2 26.3.1", "known_error": "In our only tests with gaps over 1 eV in r²SCAN, on three oxides and TiCoSb, whose gaps reach 2.2 eV, it fell short of all 14 measured coefficients, typically by a third."}, "notes": ["BoltzTraP2 interpolated the bands from 178 k-points that symmetry leaves distinct, and misses further points near the edges by about 1 meV.", "Each mass is that of one parabolic band with as many electrons and the same conductivity or Seebeck coefficient.", "The values without an axis are for grains of all orientations side by side.", "While one sign of carrier conducts, the coefficient depends on how the relaxation time changes with energy, and not on its length. The second set of values has scattering in proportion to the density of states, which in doped crystals missed measurements by more, nearly always falling short, and sometimes had the wrong sign.", "Doping only moves the Fermi level in the static crystal's bands, which is crude at 10²¹ per cm³. Phonon drag and polarons are left out, and whether the crystal can be so doped or so heated isn't calculated.", "The remaining notes are on the crystal's structure and ground state.", "The gap in r²SCAN is typically 20 to 30% too narrow, by our tests."], "caution": "Some of these results are doubtful; see the notes after them.", "structure": {"origin_choice": 2, "cell": {"a": 4.393, "c": 7.111}, "sites": [["Na", "2c", 0.25, 0.25, 0.3674], ["Mg", "2a", 0.75, 0.25, 0], ["As", "2c", 0.25, 0.25, 0.7843]], "relaxed_in": "r²SCAN", "starting_structure": "a measured one from the Crystallography Open Database"}, "values": {"net_doping_per_cm3": [1e+18, 1e+19, 1e+20, 1e+21], "seebeck_coefficient_microvolt_per_K": {"300 K": [-256, -96, -29, null], "600 K": [-348, -166, -72, null], "900 K": [-414, -228, -121, null]}, "seebeck_coefficient_with_scattering_by_density_of_states_microvolt_per_K": {"300 K": [-205, -59, 2, null], "600 K": [-290, -113, 4, null], "900 K": [-342, -155, -12, null]}, "seebeck_coefficient_by_axis_microvolt_per_K": {"a": {"300 K": [-256, -96, -30, null], "600 K": [-349, -168, -71, null], "900 K": [-415, -229, -118, null]}, "c": {"300 K": [-254, -93, -25, null], "600 K": [-343, -161, -77, null], "900 K": [-410, -224, -132, null]}}, "conductivity_over_relaxation_time_1e18_per_ohm_m_s": {"300 K": [0.18, 1.7, 12, null], "600 K": [0.17, 1.6, 11, null], "900 K": [0.15, 1.4, 10, null]}, "conductivity_over_relaxation_time_by_axis_1e18_per_ohm_m_s": {"a": {"300 K": [0.21, 2.0, 15, null], "600 K": [0.2, 1.9, 14, null], "900 K": [0.18, 1.7, 13, null]}, "c": {"300 K": [0.12, 1.1, 6.4, null], "600 K": [0.11, 0.99, 6.4, null], "900 K": [0.093, 0.88, 6.2, null]}}, "undoped_seebeck_coefficient_microvolt_per_K": {"900 K": -639}, "undoped_seebeck_coefficient_with_scattering_by_density_of_states_microvolt_per_K": {"900 K": -923}, "undoped_seebeck_coefficient_by_axis_microvolt_per_K": {"a": {"900 K": -588}, "c": {"900 K": -860}}, "undoped_conductivity_over_relaxation_time_1e18_per_ohm_m_s": {"900 K": 0.00018}, "undoped_conductivity_over_relaxation_time_by_axis_1e18_per_ohm_m_s": {"a": {"900 K": 0.00022}, "c": {"900 K": 0.0001}}, "undoped_carriers_of_each_sign_per_cm3": {"900 K": 1000000000000000.0}, "fermi_level_above_the_conduction_band_bottom_eV": {"300 K": [0.0, 0.1, 0.4, null], "600 K": [-0.08, 0.07, 0.37, null], "900 K": [-0.17, 0.03, 0.32, null]}, "conductivity_mass_in_electron_masses": {"300 K": [0.16, 0.17, 0.24, null], "600 K": [0.17, 0.18, 0.25, null], "900 K": [0.19, 0.2, 0.27, null]}, "seebeck_mass_in_electron_masses": {"300 K": [0.15, 0.16, 0.21, null], "600 K": [0.16, 0.16, 0.27, null], "900 K": [0.18, 0.19, 0.33, null]}, "highest_power_factor_over_relaxation_time_1e10_W_per_m_K2_s": {"300 K": 3.2, "600 K": 14, "900 K": 32}, "doping_at_that_power_factor_per_cm3": {"300 K": 2e+20, "600 K": 2e+20, "900 K": 3e+20}, "seebeck_coefficient_at_that_power_factor_microvolt_per_K": {"300 K": -43, "600 K": -83, "900 K": -115}, "with_a_coefficient_of_at_least_100_microvolt_per_K": {"highest_power_factor_over_relaxation_time_1e10_W_per_m_K2_s": {"300 K": 1.6, "600 K": 4.5}, "doping_at_that_power_factor_per_cm3": {"300 K": 5e+18, "600 K": 2e+19}, "seebeck_coefficient_at_that_power_factor_microvolt_per_K": {"300 K": -131, "600 K": -127}}, "gap_of_these_bands_eV": 1.68}, "ground_state": {"method": "r²SCAN", "program": "dft", "energy_above_hull_meV_per_atom": 0, "magnetic_order": "none"}, "notes_on_the_results": {"notes": ["The bands are r²SCAN's, corrected by a fit to HSE06's own levels at 42 k-points. Near the edges the fit misses a point that is left out of it by about 1 meV, on average.", "The bands have a gap of 1.68 eV, against a gap of 1.61 eV in r²SCAN with spin–orbit coupling.", "Within 0.3 eV of their bottom, the conduction bands have minima at Γ (one valley).", "The undoped values hang on the gap, and the coefficient above all on the assumption that electrons and holes have the same relaxation time. At 900 K they hold only for a perfect crystal, since a real one's defects can outnumber so few carriers. At 900 K the coefficient can be tens of μV/K off, since the sums count no state over 18 kT from the Fermi level. At 300 and 600 K the gap is too wide for the sums to give them.", "A null Seebeck coefficient at one doping is where the Fermi level would lie over 0.5 eV beyond the gap, which wasn't calculated.", "The highest power factor is sought among the dopings of 10¹⁷ to 10²¹ per cm³ that give the coefficient the carriers' own sign, and leave the Fermi level within 0.5 eV of the gap. At 300, 600 and 900 K it is still rising at one of those limits. At 300 and 600 K its coefficient is under 100 μV/K in size, so the carriers' own conduction of heat would leave a poor thermoelectric."]}, "run_times": {"this_property": ["r²SCAN+SOC single point with band energies, 3 runs (6 atoms, 64 k-points): from 7 s (bands at 40 k-points) to 7 s (bands at 67 k-points) on 16 vCPUs (AMD EPYC), summing to 21 s.", "r²SCAN+SOC single point with band energies, 2 runs (6 atoms, 64 k-points): 7 s (bands at 12 k-points) and 15 s (bands at 20 k-points) on 4 vCPUs (AMD EPYC).", "Gaussian-process model of a hybrid's correction to the bands, 3 runs: 1 to 3 s each on 4 vCPUs, summing to 5 s.", "HSE06+SOC single point with band energies, 2 runs (6 atoms, 75 k-points, light settings): 35 s (bands at 18 k-points) and 54 s (bands at 12 k-points) on 16 vCPUs (AMD EPYC).", "BoltzTraP2, band interpolation and Boltzmann transport (6 atoms, 6 bands, 178 irreducible k-points): 9 s on 4 vCPUs (Intel Xeon).", "BoltzTraP2, band interpolation and search for valleys (6 atoms, 6 bands, 178 irreducible k-points): 8 s on 4 vCPUs (Intel Xeon).", "Together these used 32 vCPU-minutes."]}}